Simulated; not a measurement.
{"formula": "Hf4C2Bi", "space_group": "R-3m", "property": "orbital make-up of the electronic states", "method": {"name": "r²SCAN, with Löwdin's projections of the states", "program": "our DFT code", "known_error": "In our tests on 61 crystals, our DFT code and VASP agreed within 0.05 eV on a centre and 1 point on a share nine times in ten, but another choice of orbitals often changes a share by 10 to 60% of itself, and typically moves a centre by 0.1 eV, or by 0.3 for an early metal's d and 0.7 for a metal's p."}, "notes": ["Our DFT code projects the states on free atoms' orbitals, made orthogonal by Löwdin's method, and our own script averages over energy, so counts and shares are approximate.", "A shell's centre is the mean energy of the middle 80% of its filled states, over all its element's atoms, and its marks are the means around their 10% and 90% points. Its count includes its share of the bonds, so a formally empty shell has one too.", "Energies are from the Fermi level, and states are counted down to −17 eV. A shell may have gaps between its marks, so its centre is a mean and needn't be a level. Weight in a distant band can pull a mark far out, and the centre too.", "Densities of states are of both spins, and are converged to about 5%, except beside narrow peaks and in dips. Those at the Fermi level are averaged over about 0.1 eV, so beside a steep edge they take in its tail.", "The rest of the states lies in shells that aren't named, such as most elements' outer s, or in no orbital, as between the atoms. Most metals' empty p shells aren't projected on, so their neighbours' counts and shares take in part of that weight.", "These states are calculated without spin–orbit coupling, which would split Bi 6p and Hf 5d."], "structure": {"cell": {"a": 3.37, "c": 37.287}, "sites": [["Hf", "6c", 0, 0, 0.1309], ["Hf", "6c", 0, 0, 0.2674], ["C", "6c", 0, 0, 0.4292], ["Bi", "3a", 0, 0, 0]], "relaxed_in": "r²SCAN", "starting_structure": "a calculated one from the Alexandria database"}, "values": {"filled_shells": {"Hf 5d": {"electrons_per_atom": 2.9, "centre_eV": -2.91, "lower_mark_eV": null, "upper_mark_eV": -0.6}, "C 2p": {"electrons_per_atom": 3.3, "centre_eV": -3.88, "lower_mark_eV": -5.6, "upper_mark_eV": -2.7}, "Bi 6s": {"electrons_per_atom": 1.7, "centre_eV": -11.95, "lower_mark_eV": -13.8, "upper_mark_eV": -7.2}, "Bi 6p": {"electrons_per_atom": 3.4, "centre_eV": -3.93, "lower_mark_eV": null, "upper_mark_eV": -1.2}}, "states_at_the_fermi_level_per_eV_per_atom": 0.5, "mean_states_per_eV_per_atom_in_ranges_from_the_fermi_level": {"−1.5 to 0 eV": 0.47, "−0.3 to 0 eV": 0.36, "0 to 0.3 eV": 0.59, "0 to 1.5 eV": 0.58}, "shares_at_the_fermi_level_percent": {"Hf 5d": 74, "Bi 6p": 9, "C 2p": 7, "Bi 6s": 1, "the rest": 9}, "states_at_the_fermi_level_per_eV_per_atom_of_its_element": {"Hf 5d": 0.65, "C 2p": 0.12, "Bi 6s": 0.034, "Bi 6p": 0.3}}, "ground_state": {"method": "r²SCAN", "program": "our DFT code", "energy_above_hull_meV_per_atom": 62, "magnetic_order": "none"}, "notes_on_the_results": {"notes": ["Part of Hf 5d lies far down, among the s bands, which pull its lower mark down to −8.4 eV, so that isn't given as a value.", "Part of Bi 6p lies far down, among the s bands, which pull its lower mark down to −7.2 eV, so that isn't given as a value.", "Within 1.5 eV of the Fermi level the density of states, per eV and atom and averaged over about 0.1 eV, is highest (1.08) at +0.60 eV. It stays above half of that from +0.03 to +0.83 eV. Within 1.5 eV of the Fermi level it is lowest (0.25) at −0.40 eV."]}, "run_times": {"this_property": ["Our DFT code, r²SCAN single point with density of states (7 atoms, 12×12×12 k-mesh, 22×22×22 k-mesh for the density of states): 48 s on 16 vCPUs (AMD EPYC)."]}}